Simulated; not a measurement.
{"formula": "Ti5CuGa3", "space_group": "P6_3/mcm", "property": "electric field gradients and quadrupole couplings", "method": {"name": "r²SCAN", "program": "dft", "known_error": "In our tests on 74 crystals, none a known magnet or with a U, 83 quadrupole couplings lay typically 10% from the measured ones, but small ones can be far off, and in four salts with nearly degenerate d orbitals Fe's Mössbauer splittings were mostly 1.6 to 3 times too large."}, "notes": ["The gradients are for atoms at rest. Vzz is the tensor's principal value of largest size. A coupling is the size of eQVzz/h, for the isotope's tabulated quadrupole moment Q (Stone, IAEA, INDC(NDS)-0833, 2021). A site's number counts its element's sites in the structure's order.", "The gradients are those of the magnetic state, whose order, uneven filling of the orbitals or slight distortion can give a site a gradient or an asymmetry that the structure's symmetry forbids. Where it makes a site's atoms differ, the largest is given. An NQR line leaves out the hyperfine field of that order, which would split it.", "The remaining notes are on the crystal's structure and ground state.", "r²SCAN can give a metal moments that are too large, or that the real one lacks, and can choose the wrong order."], "caution": "Some of these results are doubtful; see the notes after them.", "values": {"sites": {"Ti1": {"Vzz_1e21_V_per_m2": 0.84, "asymmetry": 0.0, "isotope": "49Ti", "quadrupole_coupling_size_MHz": 5.04, "highest_NQR_line_MHz": 1.08}, "Ti2": {"Vzz_1e21_V_per_m2": -3.16, "asymmetry": 0.42, "isotope": "49Ti", "quadrupole_coupling_size_MHz": 18.9, "highest_NQR_line_MHz": 3.98}, "Cu": {"Vzz_1e21_V_per_m2": -0.91, "asymmetry": 0.0, "Vzz_axis": "along c (towards a neighbouring Cu)", "isotope": "63Cu", "quadrupole_coupling_size_MHz": 4.85, "highest_NQR_line_MHz": 2.42}, "Ga": {"Vzz_1e21_V_per_m2": -4.78, "asymmetry": 0.39, "isotope": "69Ga", "quadrupole_coupling_size_MHz": 19.8, "highest_NQR_line_MHz": 10.1}}}, "structure": {"cell": {"a": 7.779, "c": 5.35}, "sites": [["Ti", "4d", "1/3", "2/3", 0], ["Ti", "6g", 0.2977, 0, 0.25], ["Cu", "2b", 0, 0, 0], ["Ga", "6g", 0.636, 0, 0.25]], "relaxed_in": "r²SCAN", "starting_structure": "a calculated one from the Alexandria database"}, "ground_state": {"method": "r²SCAN", "program": "dft", "energy_above_hull_meV_per_atom": 43, "magnetic_order": "antiferromagnetic", "kind_of_order_is_decided_in_this_method": false}, "notes_on_the_results": {"notes": ["By Löwdin's projections, Cu's d orbitals hold 9.70 electrons, and dxy + dx²−y² − (dxz + dyz)/2 − dz² is 0.00, with z along the axis of Vzz. These counts move charge from anions to cations, so they compare only between sites with like neighbours, and to about 0.03 electron. A positive imbalance makes Vzz more positive, but uneven p orbitals, which aren't counted, often outweigh it.", "At Ti1, Ti2 and Ga, a coarser mesh of k-points may change the gradient by up to a quarter, or by 0.04 × 10²¹ V/m² where it is small.", "The remaining notes are on the crystal's structure and ground state.", "The magnetic order is undecided, since the lowest states are too close to rank with confidence."]}, "run_times": {"this_property": ["r²SCAN single point with electric field gradients, 2 runs (18 atoms, spin-polarised): 81 s (441 k-points) and 4.8 min (768 k-points) on 16 vCPUs (Intel Xeon).", "r²SCAN single point (18 atoms, 441 k-points, spin-polarised): 62 s on 16 vCPUs (AMD EPYC).", "Together these used 1.9 vCPU-hours."]}}